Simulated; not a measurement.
{"formula": "InGa4Sb5", "space_group": "R3m", "property": "Seebeck coefficient against doping and temperature", "of": {"carriers": "holes"}, "method": {"name": "Boltzmann equation at a constant relaxation time, on HSE06's bands with spin–orbit coupling, as our own script fitted them to its levels and r²SCAN's", "program": "The DFT code and BoltzTraP2 26.3.1", "known_error": "In our tests on five undoped semimetals at 300 K, it had the wrong sign in two, and missed the measured coefficients by 8 to 79 μV/K, while it gave another, Fe₂VAl, a false gap of about 1 eV. In later tests with the DFT code on ScAs and WSi₂, whose bands overlap by over 1 eV, it had the right signs, and missed their small coefficients by up to 7 μV/K. In our tests on 16 doped crystals with gaps under 1 eV in r²SCAN, it missed 66 measured coefficients by 20 μV/K in the median, and nine in ten by under 70."}, "notes": ["BoltzTraP2 interpolated the bands from 118 k-points that symmetry leaves distinct, and misses further points near the edges by about 7 meV.", "The undoped values hang on the gap, and the coefficient above all on the assumption that electrons and holes have the same relaxation time. At 300 K they hold only for a perfect crystal, since a real one's defects can outnumber so few carriers.", "Each mass is that of one parabolic band with as many holes and the same conductivity or Seebeck coefficient. Those are of the holes alone, and count the undoped crystal's own among them.", "The values without an axis are for grains of all orientations side by side.", "While one sign of carrier conducts, the coefficient depends on how the relaxation time changes with energy, and not on its length. The second set of values has scattering in proportion to the density of states, which in doped crystals missed measurements by more, nearly always falling short, and sometimes had the wrong sign.", "Doping only moves the Fermi level in the static crystal's bands, which is crude at 10²¹ per cm³. Phonon drag and polarons are left out, and whether the crystal can be so doped or so heated isn't calculated.", "The remaining notes are on the crystal's structure and ground state.", "With spin–orbit coupling a gap in r²SCAN+rVV10 is usually too narrow, so it needn't be nearer the real one than the gap without."], "caution": "Some of these results are doubtful; see the notes after them.", "structure": {"cell": {"a": 4.373, "c": 53.734}, "sites": [["In", "3a", 0, 0, 0], ["Ga", "3a", 0, 0, 0.1988], ["Ga", "3a", 0, 0, 0.4017], ["Ga", "3a", 0, 0, 0.5973], ["Ga", "3a", 0, 0, 0.8002], ["Sb", "3a", 0, 0, 0.0523], ["Sb", "3a", 0, 0, 0.248], ["Sb", "3a", 0, 0, 0.4509], ["Sb", "3a", 0, 0, 0.6463], ["Sb", "3a", 0, 0, 0.8495]], "relaxed_in": "r²SCAN+rVV10", "starting_structure": "a calculated one from the Materials Project"}, "values": {"net_doping_per_cm3": [1e+18, 1e+19, 1e+20, 1e+21], "seebeck_coefficient_microvolt_per_K": {"300 K": [324, 155, 51, null], "600 K": [177, 242, 98, null], "900 K": [-130, 217, 141, null]}, "seebeck_coefficient_with_scattering_by_density_of_states_microvolt_per_K": {"300 K": [224, 83, 22, null], "600 K": [-262, 85, 47, null], "900 K": [-164, -152, 59, null]}, "seebeck_coefficient_by_axis_microvolt_per_K": {"a": {"300 K": [325, 155, 44, null], "600 K": [214, 237, 90, null], "900 K": [-112, 221, 134, null]}, "c": {"300 K": [308, 150, 104, null], "600 K": [-80, 305, 154, null], "900 K": [-211, 183, 186, null]}}, "conductivity_over_relaxation_time_1e18_per_ohm_m_s": {"300 K": [0.12, 1.0, 6.3, null], "600 K": [0.13, 0.81, 6.0, null], "900 K": [0.55, 0.79, 5.7, null]}, "conductivity_over_relaxation_time_by_axis_1e18_per_ohm_m_s": {"a": {"300 K": [0.17, 1.4, 8.3, null], "600 K": [0.17, 1.1, 7.9, null], "900 K": [0.67, 1.1, 7.3, null]}, "c": {"300 K": [0.019, 0.14, 2.1, null], "600 K": [0.049, 0.16, 2.2, null], "900 K": [0.3, 0.26, 2.3, null]}}, "undoped_seebeck_coefficient_microvolt_per_K": {"300 K": -312, "600 K": -196, "900 K": -190}, "undoped_seebeck_coefficient_with_scattering_by_density_of_states_microvolt_per_K": {"300 K": -407, "600 K": -207, "900 K": -148}, "undoped_seebeck_coefficient_by_axis_microvolt_per_K": {"a": {"300 K": -263, "600 K": -178, "900 K": -178}, "c": {"300 K": -445, "600 K": -256, "900 K": -238}}, "undoped_conductivity_over_relaxation_time_1e18_per_ohm_m_s": {"300 K": 0.0061, "600 K": 0.16, "900 K": 0.62}, "undoped_conductivity_over_relaxation_time_by_axis_1e18_per_ohm_m_s": {"a": {"300 K": 0.0067, "600 K": 0.18, "900 K": 0.75}, "c": {"300 K": 0.0049, "600 K": 0.12, "900 K": 0.37}}, "undoped_carriers_of_each_sign_per_cm3": {"300 K": 6500000000000000.0, "600 K": 2.7e+17, "900 K": 1.7e+18}, "fermi_level_below_the_valence_band_top_eV": {"300 K": [-0.03, 0.04, 0.2, null], "600 K": [-0.13, 0.0, 0.18, null], "900 K": [-0.2, -0.07, 0.16, null]}, "conductivity_mass_in_electron_masses": {"300 K": [0.23, 0.28, 0.45, null], "600 K": [0.33, 0.35, 0.47, null], "900 K": [0.4, 0.41, 0.5, null]}, "seebeck_mass_in_electron_masses": {"300 K": [0.27, 0.3, 0.37, null], "600 K": [0.32, 0.33, 0.38, null], "900 K": [0.35, 0.36, 0.41, null]}, "highest_power_factor_over_relaxation_time_1e10_W_per_m_K2_s": {"300 K": 2.4, "600 K": 6.8, "900 K": 14}, "doping_at_that_power_factor_per_cm3": {"300 K": 1e+19, "600 K": 6e+20, "900 K": 6e+20}, "seebeck_coefficient_at_that_power_factor_microvolt_per_K": {"300 K": 143, "600 K": 53, "900 K": 76}, "with_a_coefficient_of_at_least_100_microvolt_per_K": {"highest_power_factor_over_relaxation_time_1e10_W_per_m_K2_s": {"600 K": 6.1, "900 K": 12}, "doping_at_that_power_factor_per_cm3": {"600 K": 5e+19, "900 K": 2e+20}, "seebeck_coefficient_at_that_power_factor_microvolt_per_K": {"600 K": 139, "900 K": 101}}, "gap_of_these_bands_eV": 0.24}, "ground_state": {"method": "r²SCAN+rVV10", "program": "dft", "energy_above_hull_meV_per_atom": 15, "magnetic_order": "none"}, "notes_on_the_results": {"notes": ["The bands are r²SCAN's, corrected by a fit to HSE06's own levels at 46 k-points. Near the edges the fit misses a point that is left out of it by about 14 meV, on average.", "The bands have a gap of 0.24 eV, against next to no gap or overlap in r²SCAN with spin–orbit coupling. HSE06 was made self-consistent on a thin k-mesh, which can widen a narrow gap by about 0.05 eV.", "Within 0.3 eV of their top, the valence bands have maxima at Γ (one valley) and at Γ (one valley, 0.13 eV lower).", "The undoped crystal's own electrons and holes change the coefficient by 10 μV/K or more up to 10¹⁸ per cm³ at 600 K and up to 10¹⁹ at 900 K, and the second set's often at heavier doping and lower temperature too. Those values, of which some even have their sign reversed, hang on the gap, and on giving electrons and holes the same relaxation time.", "A null Seebeck coefficient at one doping is where the Fermi level would lie over 0.5 eV beyond the gap, which wasn't calculated.", "The highest power factor is sought among the dopings of 10¹⁷ to 10²¹ per cm³ that give the coefficient the carriers' own sign, and leave the Fermi level within 0.5 eV of the gap. At 600 and 900 K it is still rising at one of those limits. At 600 and 900 K its coefficient is under 100 μV/K in size, so the carriers' own conduction of heat would leave a poor thermoelectric.", "The remaining notes are on the crystal's structure and ground state.", "In r²SCAN+rVV10, a gap as narrow as this crystal's is often half the real one, or less."]}, "run_times": {"this_property": ["r²SCAN single point, 2 runs (10 atoms): 9 s (49 k-points) and 15 s (169 k-points) on 4 vCPUs (AMD EPYC).", "r²SCAN single point with band energies, 3 runs (10 atoms, 100 k-points): from 15 s (bands at 3 k-points) to 29 s (bands at 55 k-points) on 4 vCPUs (AMD EPYC), summing to 62 s.", "r²SCAN+SOC single point with band energies, 6 runs (10 atoms, 100 k-points): from 12 s (bands at 4 k-points) to 43 s (bands at 75 k-points) on 16 vCPUs (AMD EPYC), summing to 2.3 min.", "Gaussian-process model of a hybrid's correction to the bands, 4 runs: 2 s each on 4 vCPUs (AMD EPYC), summing to 8 s.", "HSE06+SOC single point with band energies, 3 runs (10 atoms, 16 k-points, light settings): from 4.4 min (bands at 12 k-points) to 7.4 min (bands at 18 k-points) on 16 vCPUs (AMD EPYC), summing to 17 min.", "BoltzTraP2, band interpolation and Boltzmann transport (10 atoms, 20 bands, 118 irreducible k-points): 12 s on 4 vCPUs (AMD EPYC).", "BoltzTraP2, band interpolation and search for valleys (10 atoms, 20 bands, 118 irreducible k-points): 13 s on 4 vCPUs (AMD EPYC).", "Together these used 5.3 vCPU-hours."]}}